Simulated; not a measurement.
{"property": "hyperfine couplings of a paramagnetic defect, as ESR and ENDOR would see them", "host": "SiGe, ordered as zinc blende (the real alloy is random)", "formula": "SiGe", "defect": "Mn on a site of Si", "symbol": "Mn_Si", "charge": 1, "spin_S": "1", "method": "Every coupling is calculated by DFT, and not measured, in the plane-wave PAW program VASP 6.6.1 (a patched build), with the tensors as in Szász, Hornos, Marsman and Gali (Phys. Rev. B 88, 075202). Each is under its method's name: the screened hybrid HSE06; DD-PBE0, an unscreened hybrid with a share of 1/ε∞ = 0.081 of exact exchange (with ε∞ from HSE06 in our DFT code); the meta-GGA r²SCAN; or the GGA PBEsol. With less exact exchange a trapped carrier tends to spread further. The cell has 216 sites, on r²SCAN's lattice from our DFT code, with the Γ point alone, a cutoff of 400 eV and the PAW files Ge_GW, Mn_pv and Si_GW. The starting structure and the spin came from an earlier search over sites, shapes and spins, in r²SCAN and HSE06 in our DFT code. HSE06 relaxed it at that spin, aiming at forces under 0.05 eV/Å. Each method was then made self-consistent at that one structure and spin, from HSE06's orbitals. To show the one k-point's error, which is probably smaller in the hybrids, PBEsol was also run on a 2×2×2 Monkhorst–Pack mesh. The contact term includes VASP's perturbative term for the core's polarisation at Mn, which VASP finds with a GGA's potential in every method. It leaves out the frozen core's polarisation at Ge and Si. No quadrupole coupling is given for Ge, as the field gradient there depends too much on the PAW file or on spin–orbit coupling. No zero-field splitting is given, since this method can't give one for spins on heavier atoms or on separate anions. The calculation is scalar-relativistic, with no spin–orbit coupling, and so has no g shift and no orbital term. It has no vibrations either. Nuclear spins, moments and abundances are from EasySpin's table, after Stone (IAEA INDC(NDS)-0658 and 0650).", "lab_check": "For transition-metal guests' own nuclei, the method missed its check against 28 measured couplings: HSE06's median error in a coupling's size was 39%, with 8 within 30%. DD-PBE0's was 39%, r²SCAN's 51% and PBEsol's 48%. Even the 16 d³ and d⁵ ions of V to Fe, which have little orbital moment, were all too small in size in HSE06, by 30 to 57%. The 5 d⁷ and d⁸ ions of Co, Ni and Cu, whose orbital term is left out, were all too large, by 15 to 216%. For nuclei other than transition-metal guests' own, the method passed its check against 73 measured couplings of 45 centres: HSE06's median error in a coupling's size was 7%, with 65 within 30%. DD-PBE0's was 7%, r²SCAN's 10% and PBEsol's 19%. HSE06's median error in 16 measured quadrupole couplings' sizes was 8%, and 58 of 71 centres had the point group of their source's model. Signs weren't checked, and many of the measured values were read from abstracts or from others' tables. Another 8 measured centres have no finished calculation.", "known_error": "In tests in HSE06 on a few centres, the largest coupling of the atom with the most spin changed by up to 7% in a cell twice as large (5 centres, in SiC, AlN, Si₃N₄ and HfO₂), by up to 3% with a higher cutoff and finer grids (9 centres), and by under 1% when relaxed further (10). In the first two of those tests, weaker couplings changed by up to 11% and 6%. All of those were at the Γ point. For five more centres in smaller cells of InGaZnO₄, In₂O₃ and ZnO, three of them at a mean-value point, the higher cutoff and finer grids changed none by over 4%. In narrower gaps the spin reaches further, and the errors are larger: for Se⁺ in Si, in PBEsol, 512 sites on a mesh changed the nearest Si's coupling by about 20%, and a weaker one by over a factor of two. Each PAW file was tested on a few small radicals or free ions, against all-electron X2C in PySCF in the same functional, with the coupling's operator by our own code. Each isotope below has VASP's error in a for the worst test with s-like spin, and for the worst with pure p or d spin, whose a comes from polarisation alone, where there was such a test. Those errors are percentages of the all-electron HSE06 value, and a positive one lies on the side away from zero. With p or d spin, much of r²SCAN's and PBEsol's difference from HSE06 in a is this error in the core's treatment, so b and the atoms' spins compare the functionals more fairly. The field gradients weren't tested in that way. Quadrupole couplings of B, Zn, Ga, Ge and In may be somewhat off. Searching 47 defects again, with three times the random moves, found a state that was over 0.1 eV lower at 5 of their 154 stable charges (3%), all in oxides.", "definitions": "Couplings are for H = S·A·I, with the state's whole spin S, and include the sign of the isotope's magnetic moment. The isotropic part a is the contact term. The axial part b is half of the dipolar principal value of largest size, so an axial tensor has a + 2b along its axis and a − b across it. At g = 2, 28.0 MHz splits a line by 1 mT. Vzz is the electric field gradient's principal value of largest size, and η is |Vxx − Vyy|/|Vzz|. In the methods other than HSE06, b and Vzz are from the principal values whose axes lie nearest to HSE06's. An atom's spin is the net spin, in electrons, of all the space that is nearer to it than to any other atom, so a vacancy's is shared among its neighbours. The parts by angular momentum are those within its PAW sphere, which misses much of a diffuse orbital and can take in some of a neighbour's. Places are in Å from the defect's middle. They and the axes are in the Cartesian frame of the primitive cell below. A small v is a vacancy.", "notes": ["In HSE06 the opposed spins add to -1.68, with up to -0.23 on one atom. If that is a further unpaired electron, and not just polarisation, one determinant isn't a pure spin state, and these couplings lack the projection on to one, which can change them by a third or more.", "Spin lies in the d shell of Mn. Except in high-spin d⁵ and octahedral d³, the missing orbital term can change its couplings by up to a factor of three, or even their sign."], "structure_in_HSE06": {"in_words": "One Mn lies on a 4-fold site of Si, with 4 Ge at 2.51 Å.", "atoms_as_element_x_y_z_spin": ["Mn 0.00 0.00 0.00 4.19", "Ge 1.46 1.44 -1.44 -0.23", "Ge -1.44 -1.46 -1.44 -0.23", "Ge -1.44 1.44 1.46 -0.23", "Ge 1.45 -1.45 1.45 -0.23"]}, "spin_on_all_atoms_by_element": {"HSE06": {"Ge": -1.55, "Mn": 4.19, "Si": -0.64}, "DD-PBE0": {"Ge": -1.22, "Mn": 3.81, "Si": -0.59}, "r²SCAN": {"Ge": -1.35, "Mn": 3.93, "Si": -0.58}, "PBEsol": {"Ge": -0.96, "Mn": 3.49, "Si": -0.53}, "PBEsol on the mesh": {"Ge": -0.97, "Mn": 3.42, "Si": -0.45}}, "isotopes": {"⁵⁵Mn": {"I": "5/2", "γ/2π_MHz/T": 10.529, "Q_barn": 0.33, "natural_abundance_percent": 100.0, "tests_on_radicals": {"with pure d spin": {"all_electron_a_in_HSE06_MHz": -291, "VASP's_error_percent": {"HSE06": -9, "r²SCAN": 13, "PBEsol": 0}}}}, "⁷³Ge": {"I": "9/2", "γ/2π_MHz/T": -1.49, "Q_barn": -0.19, "natural_abundance_percent": 7.73, "tests_on_radicals": {"with s-like spin": {"all_electron_a_in_HSE06_MHz": -209, "VASP's_error_percent": {"HSE06": 1, "r²SCAN": -2, "PBEsol": 1}}, "with pure p spin": {"all_electron_a_in_HSE06_MHz": -60.2, "VASP's_error_percent": {"HSE06": -3, "r²SCAN": -14, "PBEsol": 0}}, "VASP's_error_in_b_in_HSE06_percent": 1}}, "²⁹Si": {"I": "1/2", "γ/2π_MHz/T": -8.465, "natural_abundance_percent": 4.6832, "tests_on_radicals": {"with s-like spin": {"all_electron_a_in_HSE06_MHz": -416, "VASP's_error_percent": {"HSE06": 1, "r²SCAN": -5, "PBEsol": 2}}, "with pure p spin": {"all_electron_a_in_HSE06_MHz": -145, "VASP's_error_percent": {"HSE06": 3, "r²SCAN": -15, "PBEsol": 8}}, "VASP's_error_in_b_in_HSE06_percent": -1}}}, "about_the_shells": "No symmetry was imposed on the runs. The approximate point group has those of the crystal's operations that keep the nearby atoms within 0.07 Å (0.2 Å in a flexible network, if its bonds match), and the main spins and their couplings within 15%, in HSE06 or on a mesh if one was run. Spins and tensors are averaged over it, since the supercell and its k-point often have less symmetry than the defect. Where they split like nuclei by more than that, the group found is too low. A shell is the nuclei of one element that lie about as far from the defect's middle and whose principal values match within about 5% of the largest, by symmetry or by chance. Its values are their mean, and its place, neighbours and axis are those of one of them. Only the defect's own atoms, those with the most spin and the most strongly coupled are given, and none that lies nearly as close to the defect's image in the next cell. The values are for one frozen structure, whose spin can be gathered on fewer atoms than ESR finds. A real centre that hops or tunnels between like distortions shows their average, and one on another of the host's sites may differ.", "approximate_point_group": "Td", "shells": [{"nucleus": "⁵⁵Mn", "count": 1, "role": "the defect's own and the one with the most spin in HSE06", "place_Å": "0.00 0.00 0.00", "neighbours": "4 Ge at 2.51 Å", "spin_on_each_atom": {"HSE06": 4.193, "DD-PBE0": 3.815, "r²SCAN": 3.928, "PBEsol": 3.494, "PBEsol on the mesh": 3.416}, "spin_in_its_sphere_in_HSE06": {"s": 0.044, "p": -0.025, "d": 3.995}, "isotropic_a_MHz": {"HSE06": -65.0, "DD-PBE0": -54.4, "r²SCAN": 42.8, "PBEsol": -53.8, "PBEsol on the mesh": -47.6}, "core's_part_of_a_in_HSE06_MHz": -518, "axial_b_MHz": {"HSE06": 0.0, "DD-PBE0": 0.0, "r²SCAN": 0.0, "PBEsol": 0.0, "PBEsol on the mesh": 0.0}, "principal_values_in_HSE06_MHz": [-65.0, -65.0, -65.0], "quadrupole_coupling_eQVzz/h_MHz": {"HSE06": 0.0, "DD-PBE0": 0.0, "r²SCAN": 0.0, "PBEsol": 0.0, "PBEsol on the mesh": 0.0}}, {"nucleus": "⁷³Ge", "count": 4, "place_Å": "1.46 1.44 -1.44", "from_the_nearest_atom_with_the_most_spin_Å": 2.51, "neighbours": "3 Si at 2.39 Å and 1 Mn at 2.51 Å", "spin_on_each_atom": {"HSE06": -0.225, "DD-PBE0": -0.158, "r²SCAN": -0.174, "PBEsol": -0.106, "PBEsol on the mesh": -0.13}, "spin_in_its_sphere_in_HSE06": {"s": -0.014, "p": -0.15, "d": 0.002}, "isotropic_a_MHz": {"HSE06": 17.9, "DD-PBE0": 14.0, "r²SCAN": 15.4, "PBEsol": 13.5, "PBEsol on the mesh": 13.7}, "axial_b_MHz": {"HSE06": 6.51, "DD-PBE0": 4.57, "r²SCAN": 5.03, "PBEsol": 3.11, "PBEsol on the mesh": 3.87}, "principal_values_in_HSE06_MHz": [30.9, 11.4, 11.4], "axis_of_b_in_HSE06": "0.58 0.58 -0.58"}, {"nucleus": "²⁹Si", "count": 12, "place_Å": "0.00 2.78 -2.78", "from_the_nearest_atom_with_the_most_spin_Å": 3.94, "neighbours": "4 Ge at 2.39 to 2.41 Å", "spin_on_each_atom": {"HSE06": -0.022, "DD-PBE0": -0.017, "r²SCAN": -0.015, "PBEsol": -0.012, "PBEsol on the mesh": -0.013}, "spin_in_its_sphere_in_HSE06": {"s": 0.001, "p": -0.008, "d": -0.002}, "isotropic_a_MHz": {"HSE06": -7.42, "DD-PBE0": -7.36, "r²SCAN": -6.04, "PBEsol": -7.02, "PBEsol on the mesh": -5.51}, "axial_b_MHz": {"HSE06": 0.99, "DD-PBE0": 0.63, "r²SCAN": 0.63, "PBEsol": 0.33, "PBEsol on the mesh": 0.28}, "principal_values_in_HSE06_MHz": [-8.63, -8.19, -5.44], "axis_of_b_in_HSE06": "-0.21 0.69 -0.69"}, {"nucleus": "²⁹Si", "count": 12, "place_Å": "5.56 -0.01 -5.55", "from_the_nearest_atom_with_the_most_spin_Å": 7.86, "neighbours": "4 Ge at 2.40 Å", "spin_on_each_atom": {"HSE06": -0.013, "DD-PBE0": -0.011, "r²SCAN": -0.011, "PBEsol": -0.009, "PBEsol on the mesh": -0.009}, "spin_in_its_sphere_in_HSE06": {"p": -0.005, "d": -0.001}, "isotropic_a_MHz": {"HSE06": 0.83, "DD-PBE0": 0.53, "r²SCAN": 1.46, "PBEsol": 0.59, "PBEsol on the mesh": 1.48}, "axial_b_MHz": {"HSE06": 0.92, "DD-PBE0": 0.75, "r²SCAN": 0.8, "PBEsol": 0.58, "PBEsol on the mesh": 0.47}, "principal_values_in_HSE06_MHz": [2.67, -0.15, -0.02], "axis_of_b_in_HSE06": "0.68 -0.25 -0.68"}, {"nucleus": "⁷³Ge", "count": 12, "place_Å": "4.18 1.39 -4.17", "from_the_nearest_atom_with_the_most_spin_Å": 6.07, "neighbours": "4 Si at 2.40 to 2.41 Å", "spin_on_each_atom": {"HSE06": -0.025, "DD-PBE0": -0.019, "r²SCAN": -0.021, "PBEsol": -0.015, "PBEsol on the mesh": -0.016}, "spin_in_its_sphere_in_HSE06": {"s": -0.001, "p": -0.017, "d": -0.001}, "isotropic_a_MHz": {"HSE06": 0.34, "DD-PBE0": -0.1, "r²SCAN": 0.61, "PBEsol": -0.11, "PBEsol on the mesh": 0.39}, "axial_b_MHz": {"HSE06": 0.83, "DD-PBE0": 0.6, "r²SCAN": 0.66, "PBEsol": 0.42, "PBEsol on the mesh": 0.49}, "principal_values_in_HSE06_MHz": [2.0, -0.5, -0.48], "axis_of_b_in_HSE06": "0.63 0.46 -0.63"}, {"nucleus": "²⁹Si", "count": 12, "place_Å": "-2.77 -5.56 -2.77", "from_the_nearest_atom_with_the_most_spin_Å": 6.8, "neighbours": "4 Ge at 2.40 Å", "spin_on_each_atom": {"HSE06": -0.001, "DD-PBE0": -0.002, "r²SCAN": -0.002, "PBEsol": -0.003, "PBEsol on the mesh": -0.001}, "isotropic_a_MHz": {"HSE06": -1.37, "DD-PBE0": -0.89, "r²SCAN": -0.8, "PBEsol": -0.48, "PBEsol on the mesh": -0.45}, "axial_b_MHz": {"HSE06": 0.17, "DD-PBE0": 0.17, "r²SCAN": 0.17, "PBEsol": 0.15, "PBEsol on the mesh": 0.08}, "principal_values_in_HSE06_MHz": [-1.56, -1.51, -1.02], "axis_of_b_in_HSE06": "0.64 0.43 0.64"}, {"nucleus": "²⁹Si", "count": 6, "place_Å": "0.00 5.55 0.01", "from_the_nearest_atom_with_the_most_spin_Å": 5.55, "neighbours": "4 Ge at 2.40 Å", "spin_on_each_atom": {"HSE06": -0.001, "DD-PBE0": -0.001, "r²SCAN": -0.001, "PBEsol": -0.002, "PBEsol on the mesh": -0.001}, "isotropic_a_MHz": {"HSE06": -0.66, "DD-PBE0": -0.59, "r²SCAN": -0.56, "PBEsol": -0.46, "PBEsol on the mesh": -0.28}, "axial_b_MHz": {"HSE06": -0.25, "DD-PBE0": -0.25, "r²SCAN": -0.26, "PBEsol": -0.23, "PBEsol on the mesh": -0.21}, "principal_values_in_HSE06_MHz": [-1.15, -0.44, -0.37], "axis_of_b_in_HSE06": "0.00 1.00 0.00"}, {"nucleus": "²⁹Si", "count": 12, "place_Å": "-5.54 2.77 -2.77", "from_the_nearest_atom_with_the_most_spin_Å": 6.79, "neighbours": "4 Ge at 2.40 Å", "spin_on_each_atom": {"HSE06": -0.004, "DD-PBE0": -0.004, "r²SCAN": -0.004, "PBEsol": -0.004, "PBEsol on the mesh": -0.003}, "spin_in_its_sphere_in_HSE06": {"p": -0.002}, "isotropic_a_MHz": {"HSE06": -0.44, "DD-PBE0": -0.28, "r²SCAN": 0.04, "PBEsol": -0.01, "PBEsol on the mesh": 0.2}, "axial_b_MHz": {"HSE06": 0.19, "DD-PBE0": 0.21, "r²SCAN": 0.2, "PBEsol": 0.2, "PBEsol on the mesh": 0.13}, "principal_values_in_HSE06_MHz": [-0.72, -0.55, -0.06], "axis_of_b_in_HSE06": "-0.48 0.62 -0.62"}], "agreement_between_methods": {"about": "Each is against HSE06. The overlap is 1 − Σ|s − s′|/Σ(|s| + |s′|) over all atoms, and is 1 where their spins are the same. The counts and the mean are over the shells above that have a principal value of 5 MHz or more in HSE06, and the mean is of the changes' sizes, in the principal value whose axis lies nearest to that of HSE06's largest.", "DD-PBE0": {"overlap_of_the_atoms'_spins": 0.93, "shells_with_the_same_sign_of_a": "3 of 3", "same_strongest_shell": true, "mean_change_in_the_largest_principal_value_percent": 16}, "r²SCAN": {"overlap_of_the_atoms'_spins": 0.94, "shells_with_the_same_sign_of_a": "2 of 3", "same_strongest_shell": true, "mean_change_in_the_largest_principal_value_percent": 68}, "PBEsol": {"overlap_of_the_atoms'_spins": 0.86, "shells_with_the_same_sign_of_a": "3 of 3", "same_strongest_shell": true, "mean_change_in_the_largest_principal_value_percent": 22}}, "host_crystal": {"space_group": "F-43m", "primitive_cell_Å": ["2.7734 -2.7734 0.0000", "-2.7734 0.0000 -2.7734", "2.7734 2.7734 0.0000"], "supercell_matrix": [[3, 6, 3], [3, 0, 3], [3, 0, -3]], "nearest_image_Å": 16.6}, "run_times": ["a rough start in PBEsol or PBEsol+U, an HSE06 relaxation, and the couplings in HSE06 and then in the three other methods, and in PBEsol on a mesh, in VASP (216 atoms): 48,499 s on 32 vCPUs (Intel Xeon)."]}